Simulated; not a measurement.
{"formula": "NbO2", "space_group": "P4_2/mnm", "property": "phonon-limited electrical resistivity", "method": {"name": "An attempt at harmonic phonons and their coupling to the electrons by linear response in r²SCAN, without spin–orbit coupling", "program": "dft", "known_error": "In our tests, several metals that have been made had an imaginary phonon in PBEsol, and of the 48 that didn't, three had one in r²SCAN."}, "notes": ["The remaining notes are on the crystal's structure and ground state.", "A real form can lie above another if it is made at high pressure or temperature. DFT can also misrank two forms, as r²SCAN puts rutile above anatase, and hcp Co above bcc."], "values": {"resistivity_300K_microohm_cm": null}, "structure": {"cell": {"a": 4.94, "c": 2.895}, "sites": [["Nb", "2a", 0, 0, 0], ["O", "4f", 0.2873, 0.2873, 0]], "relaxed_in": "r²SCAN", "starting_structure": "a calculated one from the Materials Project"}, "ground_state": {"method": "r²SCAN", "program": "dft", "energy_above_hull_meV_per_atom": 51, "magnetic_order": "none"}, "notes_on_the_results": {"notes": ["No value is given. In r²SCAN it has an imaginary harmonic phonon, of 8.8i meV at q = (0.25, 0.25, 0.25) in the reciprocal axes of the cell that is given. The crystal may distort, or be held by its atoms' own motion, or the functional may be wrong. In that phonon, O has 56% of the atoms' mean square displacement and Nb 44%. That displacement is 76% along c and 24% in the plane of a and b. Of the mean square motion between O and its nearest neighbours (Nb), 20% is along the bonds and the rest across them. The run stops at the first phonon past about 2.5i meV, so any that it hadn't reached may be more strongly imaginary.", "The remaining notes are on the crystal's structure and ground state.", "The crystal lies 51 meV per atom above another structure of this formula, one from the Materials Project in space group I4_1/a."]}, "run_times": {"this_property": ["r²SCAN single point, 2 runs (6 atoms): 3 s (128 k-points) and 7 s (1,176 k-points) on 4 vCPUs.", "r²SCAN relaxation (6 atoms, 512 k-points, 5 steps): 6 s on 4 vCPUs (Intel Xeon 6975P-C).", "r²SCAN DFPT electron–phonon coupling with its ground state, Boltzmann resistivity and Eliashberg equations, stopped early after an imaginary phonon (6 atoms, 432 k-points, 16-point q-mesh): 5.3 min on 16 vCPUs (AMD EPYC).", "Together these used 85 vCPU-minutes."]}}